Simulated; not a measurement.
{"formula": "KCdCoCl5", "space_group": "C2/c", "property": "electric field gradients and quadrupole couplings", "method": {"name": "r²SCAN+U+rVV10 (U = 2.3 eV on Co)", "program": "dft", "known_error": "In our tests on 74 crystals, none a known magnet or with a U, 83 quadrupole couplings lay typically 10% from the measured ones, but small ones can be far off, and in four salts with nearly degenerate d orbitals Fe's Mössbauer splittings were mostly 1.6 to 3 times too large."}, "notes": ["The gradients are for atoms at rest. Vzz is the tensor's principal value of largest size. A coupling is the size of eQVzz/h, for the isotope's tabulated quadrupole moment Q (Stone, IAEA, INDC(NDS)-0833, 2021). A site's number counts its element's sites in the structure's order.", "The gradients are those of the magnetic state, whose order, uneven filling of the orbitals or slight distortion can give a site a gradient or an asymmetry that the structure's symmetry forbids. Where it makes a site's atoms differ, the largest is given. An NQR line leaves out the hyperfine field of that order, which would split it.", "The remaining notes are on the crystal's structure and ground state.", "In our tests on five chlorides and bromides, the gap in r²SCAN with a U was up to 1.5 eV too narrow.", "r²SCAN+U+rVV10 can choose the wrong magnetic order, or give one to a crystal that really has none."], "caution": "Some of these results are doubtful; see the notes after them.", "structure": {"cell": {"a": 8.594, "b": 11.592, "c": 9.158, "beta": 112.08}, "sites": [["K", "4e", 0, 0.3516, 0.25], ["Cd", "4a", 0, 0, 0], ["Co", "4e", 0, 0.6844, 0.25], ["Cl", "4e", 0, 0.0873, 0.25], ["Cl", "8f", 0.1236, 0.2061, 0.6183], ["Cl", "8f", 0.1805, 0.4286, 0.9456]], "relaxed_in": "r²SCAN+U+rVV10 (U = 2.3 eV on Co)", "starting_structure": "a calculated one from the Alexandria database"}, "values": {"sites": {"K": {"Vzz_1e21_V_per_m2": 1.96, "asymmetry": 0.09, "isotope": "39K", "quadrupole_coupling_size_MHz": 2.86, "highest_NQR_line_MHz": 1.43}, "Cd": {"Vzz_1e21_V_per_m2": -8.74, "asymmetry": 0.33}, "Co": {"Vzz_1e21_V_per_m2": -1.83, "asymmetry": 0.87, "isotope": "59Co", "quadrupole_coupling_size_MHz": 18.6, "highest_NQR_line_MHz": 3.66}, "Cl1": {"Vzz_1e21_V_per_m2": 11.7, "asymmetry": 0.62, "Vzz_axis": "along c", "isotope": "35Cl", "quadrupole_coupling_size_MHz": 23.2, "highest_NQR_line_MHz": 12.3}, "Cl2": {"Vzz_1e21_V_per_m2": 9.11, "asymmetry": 0.58, "Vzz_axis": "at 20° to its shortest bond (to Co)", "isotope": "35Cl", "quadrupole_coupling_size_MHz": 18.0, "highest_NQR_line_MHz": 9.49}, "Cl3": {"Vzz_1e21_V_per_m2": 9.58, "asymmetry": 0.38, "Vzz_axis": "at 15° to its shortest bond (to Co)", "isotope": "35Cl", "quadrupole_coupling_size_MHz": 18.9, "highest_NQR_line_MHz": 9.7}}}, "ground_state": {"method": "r²SCAN+U+rVV10", "program": "dft", "energy_above_hull_meV_per_atom": 41, "magnetic_order": "antiferromagnetic"}, "notes_on_the_results": {"notes": ["By Löwdin's projections, Cl1's p orbital along the axis of Vzz holds 1.79 electrons, and the two across it 1.95 each on average; Cl2's p orbital along the axis of Vzz holds 1.80 electrons, and the two across it 1.94 each on average; Cl3's p orbital along the axis of Vzz holds 1.80 electrons, and the two across it 1.94 each on average. These counts move charge from anions to cations, so they compare only between sites with like neighbours, and to about 0.03 electron. In our tests an imbalance of under 0.2 electron followed the gradient poorly.", "Where the asymmetry is near 1, Vzz's sign and axis say little.", "The remaining notes are on the crystal's structure and ground state.", "The electrons with a U may settle in several states, and this is the lowest that a search found in this cell."]}, "run_times": {"this_property": ["r²SCAN+U+rVV10 single point with electric field gradients (32 atoms, 48 k-points, spin-polarised): 55 s on 16 vCPUs (Intel Xeon).", "r²SCAN+U+rVV10 single point (32 atoms, 48 k-points, spin-polarised): 2.2 min on 16 vCPUs (Intel Xeon).", "Together these used 50 vCPU-minutes."]}}